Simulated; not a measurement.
{"formula": "FeV5O12", "space_group": "P1", "property": "Bader charges", "method": {"name": "r²SCAN+U (U = 2.5 eV on Fe and 1 eV on V), with Bader's analysis of the density", "program": "our DFT code", "known_error": "In our tests on over 100 crystals, our DFT code's and VASP's mean charges of an element differed by 0.01 e in the median, and by about 0.3 e at most, in perchlorates, where our DFT code's match a calculation with all the electrons."}, "notes": ["Sites are numbered by element in the order of the structure's list, and are given only where an element's atoms differ by 0.05 e or more.", "A Bader charge is not an oxidation state: in a salt it's usually smaller, and in an alloy it also counts how the atoms share the space.", "Our own script averages the atoms' charges, and gives any maximum of the density on a bond between two like atoms of a non-metal or metalloid to those atoms.", "The remaining notes are on the crystal's structure and ground state.", "Another structure of this formula, one from our own calculations in space group P-1, lies 11 meV per atom below the crystal.", "In our tests on oxides, the gap in r²SCAN with a U missed measured ones by 0.5 eV on average, and was about as often too wide as too narrow.", "r²SCAN+U can choose the wrong magnetic order, or give one to a crystal that really has none.", "With a U, an order of the d orbitals can distort a crystal far more than it really does."], "structure": {"cell": {"a": 5.784, "b": 6.705, "c": 6.725, "alpha": 84.08, "beta": 74.85, "gamma": 75.09}, "sites": [["Fe", "1a", 0, 0, 0], ["V", "1a", 0.0129, 0.8793, 0.5245], ["V", "1a", 0.4919, 0.2974, 0.2982], ["V", "1a", 0.5047, 0.1709, 0.824], ["V", "1a", 0.5185, 0.6965, 0.7017], ["V", "1a", 0.9994, 0.4741, 0.1145], ["O", "1a", 0.0293, 0.9997, 0.2978], ["O", "1a", 0.1256, 0.2726, 0.9517], ["O", "1a", 0.1941, 0.4426, 0.2835], ["O", "1a", 0.3119, 0.7396, 0.5402], ["O", "1a", 0.4106, 0.8892, 0.8712], ["O", "1a", 0.4791, 0.1891, 0.5338], ["O", "1a", 0.5309, 0.4637, 0.8172], ["O", "1a", 0.6022, 0.1245, 0.1065], ["O", "1a", 0.7018, 0.4597, 0.2521], ["O", "1a", 0.8153, 0.7106, 0.5539], ["O", "1a", 0.8833, 0.0473, 0.7189], ["O", "1a", 0.9893, 0.7023, 0.9924]], "relaxed_in": "r²SCAN+U (U = 2.5 eV on Fe and 1 eV on V)", "starting_structure": "a calculated one from the Alexandria database"}, "values": {"mean_charges_e": {"Fe": 1.59, "V": 2.21, "O": -1.05}, "charges_of_unlike_sites_e": {"V1": 2.3, "V2": 2.28, "V3": 1.86, "V4": 2.29, "V5": 2.3, "O1": -0.99, "O2": -1.11, "O3": -1.04, "O4": -1.05, "O5": -1.08, "O6": -1.02, "O7": -1.03, "O8": -1.09, "O9": -1.05, "O10": -1.05, "O11": -1.09, "O12": -1.02}, "mean_basin_volumes_Å3": {"Fe": 9.6, "V": 7.8, "O": 15.9}}, "ground_state": {"method": "r²SCAN+U", "program": "our DFT code", "energy_above_hull_meV_per_atom": 48, "magnetic_order": "ferromagnetic"}, "notes_on_the_results": {"notes": ["The remaining notes are on the crystal's structure and ground state.", "The crystal's relaxation began in space group C2 with 18 atoms in the primitive cell, and didn't keep that symmetry."]}, "run_times": {"this_property": ["Our DFT code, r²SCAN+U single point with Bader charges (18 atoms, 224 k-points, spin-polarised): 2.0 min on 16 vCPUs (AMD EPYC)."]}}